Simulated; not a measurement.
{"formula": "La2CuZn3", "space_group": "Pmm2", "property": "Bader charges", "method": {"name": "r²SCAN, with Bader's analysis of the density", "program": "our DFT code", "known_error": "In our tests on over 100 crystals, our DFT code's and VASP's mean charges of an element differed by 0.01 e in the median, and by about 0.3 e at most, in perchlorates, where our DFT code's match a calculation with all the electrons."}, "notes": ["A Bader charge is not an oxidation state: in a salt it's usually smaller, and in an alloy it also counts how the atoms share the space.", "Our own script averages the atoms' charges, and gives any maximum of the density on a bond between two like atoms of a non-metal or metalloid to those atoms.", "Electrons between the atoms, as in an electride, count as an atom's unless the density has a maximum there."], "structure": {"cell": {"a": 3.696, "b": 4.546, "c": 7.893}, "sites": [["La", "1a", 0, 0, 0], ["La", "1b", 0, 0.5, 0.4807], ["Cu", "1c", 0.5, 0, 0.3244], ["Zn", "1c", 0.5, 0, 0.6552], ["Zn", "1d", 0.5, 0.5, 0.1563], ["Zn", "1d", 0.5, 0.5, 0.8203]], "relaxed_in": "r²SCAN", "starting_structure": "a calculated one from the Alexandria database"}, "values": {"mean_charges_e": {"La": 1.35, "Cu": -0.77, "Zn": -0.64}, "mean_basin_volumes_Å3": {"La": 23.4, "Cu": 20.7, "Zn": 21.7}}, "ground_state": {"method": "r²SCAN", "program": "our DFT code", "energy_above_hull_meV_per_atom": 26, "magnetic_order": "none"}, "run_times": {"this_property": ["Our DFT code, r²SCAN single point with Bader charges (6 atoms, 640 k-points): 49 s on 4 vCPUs (AMD EPYC)."]}}